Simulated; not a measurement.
{"formula": "Ca10Sb4O3", "space_group": "I4/mmm", "property": "relaxed structure and formation energy", "method": {"name": "r²SCAN", "program": "dft", "known_error": "On compounds other than oxides and halides in our tests, it missed measured formation enthalpies by 0.06 eV per atom and volumes by 1.6% on average. Its competing phases and elements may have used any of our builds. Put on one zero, their energies agreed within 0.13 meV per atom in nine of ten, but about one magnetic run in fifty ended in another state."}, "notes": ["A learned potential took the relaxation's first steps, and DFT finished it. No distortion of lower symmetry was looked for, except any that an order of spins or orbitals brings, so the crystal may be unstable against one.", "The values with spin–orbit coupling rest on a further run, with no atom moved. All the others leave it out.", "The hull is built from a list of measured and predicted phases of these elements, in the same method. Most of those were relaxed by a learned potential and then loosely by DFT, which in a few left the potential's cell as it was.", "The states at the Fermi level are averaged over about 0.1 eV.", "A label such as Ca1 counts that element's sites, in the structure's order.", "The formation energy is relative to fcc Ca, rhombohedral Sb and O₂ molecules.", "Our list of phases has no other structure of this formula, so none was compared."], "structure": {"cell": {"a": 4.729, "c": 35.774}, "sites": [["Ca", "4c", 0, 0.5, 0], ["Ca", "4e", 0, 0, 0.0679], ["Ca", "4e", 0, 0, 0.213], ["Ca", "8g", 0, 0.5, 0.1362], ["Sb", "4e", 0, 0, 0.3017], ["Sb", "4e", 0, 0, 0.4328], ["O", "2a", 0, 0, 0], ["O", "4e", 0, 0, 0.1329]], "relaxed_in": "r²SCAN", "before_relaxation": {"source": "a calculated one from the Alexandria database", "space_group": "I4/mmm", "cell": {"a": 4.744, "c": 36.425}, "sites": [["Ca", "4c", 0, 0.5, 0], ["Ca", "4e", 0, 0, 0.0679], ["Ca", "4e", 0, 0, 0.2144], ["Ca", "8g", 0, 0.5, 0.1365], ["Sb", "4e", 0, 0, 0.3017], ["Sb", "4e", 0, 0, 0.433], ["O", "2a", 0, 0, 0], ["O", "4e", 0, 0, 0.1316]]}}, "values": {"formation_energy_eV_per_atom": -1.83, "energy_above_hull_meV_per_atom": 81, "cohesive_energy_eV_per_atom": 4.16, "band_gap_eV": 0.0, "states_at_fermi_level_per_eV_per_atom": 0.36, "unenhanced_sommerfeld_coefficient_mJ_per_K2_per_mol_of_atoms": 0.85, "density_g_per_cm3": 3.89, "volume_Å3_per_atom": 23.53, "magnetic_order": "none", "formation_energy_with_spin_orbit_eV_per_atom": -1.829, "band_gap_with_spin_orbit_eV": 0.0, "states_at_fermi_level_with_spin_orbit_per_eV_per_atom": 0.36, "dimensions_of_bonding": 3, "is_polar": false, "nearest_neighbours_Å": {"Ca–O": 2.33, "Ca–Sb": 3.17}, "neighbours": {"Ca1": "2 O at 2.36 Å (180° apart), 8 Ca (4 at 3.34 and 4 at 3.39 Å) and 4 Sb at 3.37 Å", "Ca2": "2 O at 2.33 and 2.43 Å (180° apart) and 4 Sb at 3.34 Å", "Ca3": "1 O at 2.87 Å and 5 Sb (1 at 3.17 and 4 at 3.39 Å)", "Ca4": "2 O at 2.37 Å (174° apart), 4 Sb (2 at 3.25 and 2 at 3.42 Å) and 6 Ca (4 at 3.34 and 2 at 3.40 Å)", "Sb1": "9 Ca (1 at 3.17, 4 at 3.25 and 4 at 3.39 Å)", "Sb2": "12 Ca (4 at 3.34, 4 at 3.37 and 4 at 3.42 Å) [cuboctahedron]", "O1": "6 Ca (4 at 2.36 and 2 at 2.43 Å) [OCa₆ octahedron]", "O2": "6 Ca (1 at 2.33, 4 at 2.37 and 1 at 2.87 Å) [OCa₆ octahedron, uneven bonds]"}, "lowest_mixture_of_other_formulas": [{"formula": "Ca4Sb2O", "space_group": "I4/mmm", "share_of_atoms": 0.824, "formation_energy_eV_per_atom": -1.861, "structure_is_from": "the Materials Project"}, {"formula": "CaO", "space_group": "Fm-3m", "share_of_atoms": 0.118, "formation_energy_eV_per_atom": -3.219, "structure_is_from": "the Materials Project"}, {"formula": "Ca", "share_of_atoms": 0.059}], "energy_above_that_mixture_meV_per_atom": 81}, "notes_on_the_results": {"notes": ["No moments survive from a start with parallel spins."]}, "run_times": {"relaxation_and_ground_state": ["The learned potential PET-MAD, first guess at the structure, which DFT may not use (17 atoms): 11 s on 4 vCPUs (AMD EPYC).", "r²SCAN single point, 3 runs (17 atoms): from 15 s (81 k-points, light settings) to 27 s (81 k-points, spin-polarised, light settings) on 4 vCPUs (Intel Xeon), summing to 64 s.", "r²SCAN single point (17 atoms, 256 k-points): 19 s on 16 vCPUs (Intel Xeon).", "r²SCAN relaxation (17 atoms, 128 k-points, 6 steps): 23 s on 16 vCPUs (Intel Xeon).", "r²SCAN single point with band energies (17 atoms, 144 k-points, bands at 76 k-points): 16 s on 16 vCPUs (Intel Xeon).", "r²SCAN single point with density of states (17 atoms, 49 k-points, 392-point k-mesh for the density of states): 22 s on 16 vCPUs (Intel Xeon).", "r²SCAN+SOC single point with density of states (17 atoms, 49 k-points, 392-point k-mesh for the density of states): 29 s on 16 vCPUs (AMD EPYC).", "Together these used 34 vCPU-minutes."]}}